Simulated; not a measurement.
{"formula": "Ni7GaAs2Te2", "space_group": "I4/mmm", "property": "plasma frequency and Fermi velocity", "method": {"name": "r²SCAN", "program": "The DFT code and BoltzTraP2 26.3.1", "known_error": "In our tests on 28 metals, its plasma frequencies missed the measured ones by 13% in the median and were mostly too high, most of all in the magnets Fe and FeSn, at 1.7 and 2.6 times the measured."}, "notes": ["BoltzTraP2 interpolated the bands from 684 irreducible k-points. The sums over the Fermi surface are at 300 K, without spin–orbit coupling. The plasma frequency is Drude's, unscreened. All electrons are taken to have one mean free path λ, which isn't calculated. Correlations that make electrons heavier are left out."], "values": {"plasma_frequency_eV": 4.67, "rms_fermi_velocity_1e5_m_per_s": 6.21, "resistivity_times_mean_free_path_1e-16_ohm_m2": 15.1, "lowest_plasma_frequency_eV": 1.55, "highest_plasma_frequency_eV": 5.61, "resistivity_times_mean_free_path_along_best_axis_1e-16_ohm_m2": 10.7, "resistivity_times_mean_free_path_along_worst_axis_1e-16_ohm_m2": 87.0}, "structure": {"cell": {"a": 3.659, "c": 27.368}, "sites": [["Ni", "2a", 0, 0, 0], ["Ni", "4e", 0, 0, 0.1988], ["Ni", "8g", 0, 0.5, 0.0625], ["Ga", "2b", 0, 0, 0.5], ["As", "4e", 0, 0, 0.1135], ["Te", "4e", 0, 0, 0.2927]], "relaxed_in": "r²SCAN", "starting_structure": "a calculated one from the Alexandria database"}, "ground_state": {"method": "r²SCAN", "program": "dft", "energy_above_hull_meV_per_atom": 54, "magnetic_order": "none"}, "notes_on_the_results": {"notes": ["The plasma frequency is 5.61 eV in the ab plane and 1.55 along c, with a root mean square of 4.67. On their own k-mesh, these sums have 0.33 states per eV and atom at the Fermi level.", "The resistivity times λ is 10.7 × 10⁻¹⁶ Ω m² in the ab plane and 87.0 along c, with a harmonic mean of 15.1."]}, "run_times": {"this_property": ["r²SCAN single point with band energies (12 atoms, 256 k-points, bands at 51 k-points): 30 s on 4 vCPUs (Intel Xeon).", "r²SCAN single point with band energies, 6 runs (12 atoms, 256 k-points): from 21 s (bands at 132 k-points) to 79 s (bands at 320 k-points) on 16 vCPUs (Intel Xeon), summing to 4.2 min.", "BoltzTraP2, band interpolation and Boltzmann transport, 4 runs (12 atoms, 13 bands): from 5 s (273 irreducible k-points) to 9 s (684 irreducible k-points) on 4 vCPUs (AMD EPYC), summing to 26 s.", "Together these used 71 vCPU-minutes."]}}